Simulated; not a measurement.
{"material": "Pm-3n W(100) on Fm-3m LaMg₃(100)", "family": "joints between two conductors", "design": {"substrate": "LaMg3", "film": "W Pm-3n", "fit": 1}, "method": "One abrupt interface between two stoichiometric slabs in vacuum, at 0 K, with the film strained to the substrate. Indices are on the axes of each space group's standard setting. Each crystal was relaxed beforehand in r²SCAN+rVV10 in VASP. The learned potential PET-MAD ranked its faces and endings, and with D3 chose the arrangement, and but for magnetic metals and some other magnets set the film's thinning and inner displacements and each slab's far face, which DFT holds as they are. r²SCAN+rVV10 in our DFT code (PAW, 480 eV, dipole correction) relaxed up to 6 Å on each side of the interface, and the same atoms of each slab alone, for up to three pairs of endings. The values are those of the pair with the highest work of separation less the cost of its two cuts, which is the potential's less what the bare slabs gain in DFT.", "check_against_measurements": {"summary": "The works were compared with published values for 30 pairs. The 6 pairs of solid elements, whose values rest on estimated surface energies, were 0.27 J/m² off (root mean square), but the 24 of a metal on a carbide, nitride or boride, mostly measured as liquid drops and then raised by 28% (the median by which the solid metals' calculated surface energies exceed their liquids' measured surface tensions), were 1.3 J/m² too high on average, and their differences hardly beat predicting none (1.15 against 1.26 J/m²). The work functions of 41 faces, nearly all of elements, were 0.31 eV off, and 0.11 eV too low on average. Works between other compounds, and the distance, are unchecked. About a fifth of the library was added after this comparison: most of its magnets, ordered alloys and semimetals, every crystal of over 24 atoms, and those with Pr, Nd or a noble gas.", "properties": {"work of separation": {"bar": "missed, with an error in a change of 1.18 J/m², against a bar of 0.45 and 1.44 for predicting no change", "least_change_taken_as_resolved": "1.45 J/m²"}, "contact potential": {"bar": "missed, with an error in a change of 0.41 eV, against a bar of 0.30 and 0.82 for predicting no change", "least_change_taken_as_resolved": "0.45 eV"}}}, "warnings": ["Nothing tests how far the two crystals would react in time, or whether this interface could be grown. Other faces, endings or oxygen contents can give very different values."], "substrate": {"formula": "LaMg3", "space_group": "Fm-3m", "lattice_lengths_A": [7.47, 7.47, 7.47], "face": "(100)", "cells_in_the_ending": 1, "outer_planes_before_relaxing": "LaMg, Mg₂ at 1.9 Å", "on_the_relaxed_bare_face": "each element's outermost atom lies at a depth of 0.0 Å for La and 0.2 Å for Mg", "bare_work_function_eV": 3.17}, "film": {"formula": "W", "space_group": "Pm-3n", "lattice_lengths_A": [5.037, 5.037, 5.037], "face": "(100)", "cells_in_the_ending": 1, "outer_planes_before_relaxing": "W₃, W at 1.3 Å, W₃ at 2.5 Å", "note": "The lattice lengths are the unstrained crystal's, and the bare levels the strained film's.", "bare_work_function_eV": 4.82}, "fit": "1 cell of W(100) on 1 of LaMg₃(100), with [001] along [011], in 27.9 Å² and 36 atoms; the film is strained by +4.9% and +4.9% in the plane and −2.5% along its normal", "values": {"work_of_separation_J_per_m2": 3.4, "shortest_distance_across_A": 2.87, "contact_potential_eV": 1.65}, "standard_errors": {"work_of_separation_J_per_m2": 0.09, "contact_potential_eV": 0.32, "shortest_distance_across_A": 0.12}, "definitions": {"work_of_separation_J_per_m2": "The energy to part the interface into two relaxed slabs, with the film still strained.", "shortest_distance_across_A": "The shortest distance between an atom of the substrate and one of the film.", "contact_potential_eV": "The film's work function less the substrate's, on the bare faces that join.", "standard_errors": "Rough allowances for tied endings, a field in a slab, charge in r²SCAN's bands or a semimetal's gap on the k-mesh. They aren't statistical, and leave out the method's own error."}, "search": ["the learned potential PET-MAD, with D3's dispersion, relaxed 32 placings of 4 pairs of endings, and has a work of separation of 3.47 J/m² for this one", "LaMg₃ ends, before relaxing and in one cell of its face, in LaMg, Mg₂ at 1.9 Å", "W ends, before relaxing and in one cell of its face, in W₃, W at 1.3 Å, W₃ at 2.5 Å"], "other_endings": ["in the same DFT with LaMg₃ ending in Mg₂, LaMg at 1.9 Å and W ending in W, W₃ at 1.3 Å, W at 2.5 Å, which ranks 0.09 J/m² behind: contact potential +1.02 eV and work of separation 3.30 J/m², with a bare work function of 3.38 eV for LaMg₃, a bare work function of 4.39 eV for W and W–Mg nearest across (its joined cell's furthest atom, of W, moved 1.09 Å)", "in the same DFT with W ending in W, W₃ at 1.3 Å, W at 2.5 Å, which ranks 0.18 J/m² behind: contact potential +1.22 eV and work of separation 3.22 J/m², with a bare work function of 4.39 eV for W and W–La nearest across (its joined cell's furthest atom, of W, moved 1.25 Å; less sure, for a rearranged joined cell)", "another pair of endings ties with the first, in this ranking or in the potential's alone, so its values could have come first"], "bonding": "shortest distance across 2.87 Å (W–Mg, the film's atom first); contacts within 1.17 times their covalent radii and 0.7 Å of both atoms' shortest: W–Mg 14.3 per nm² at 2.87–3.54 Å, W–La 10.8 per nm² at 3.03–3.31 Å", "structure": {"cell_A": [[5.282, 0.0, 0.0], [0.0, 5.282, 0.0], [0.0, 0.0, 40.32]], "symbols": "Mg Mg La Mg Mg Mg La Mg Mg Mg La Mg Mg Mg La Mg W W W W W W W W W W W W W W W W W W W W", "substrate_atoms": 16, "positions_from_the_learned_potential_A": [[2.64, 5.28, 7.11], [5.28, 2.64, 7.11], [2.64, 2.64, 9.08], [0.0, 5.28, 9.06], [0.0, 2.64, 10.92], [2.65, 0.0, 10.92], [0.0, 0.0, 12.74], [2.64, 2.64, 12.74], [2.64, 0.0, 14.61], [0.0, 2.64, 14.61], [2.64, 2.64, 16.41], [5.28, 5.28, 16.44], [0.0, 2.64, 18.31], [2.64, 5.28, 18.33], [5.27, 0.0, 20.38], [2.64, 2.64, 19.98], [0.03, 5.25, 33.21], [2.66, 5.26, 32.21], [3.98, 2.62, 32.0], [1.35, 2.62, 32.0], [0.02, 5.26, 30.89], [0.02, 2.62, 29.65], [2.66, 3.96, 29.65], [2.66, 1.29, 29.65], [0.02, 5.26, 28.41], [2.66, 5.26, 27.19], [3.98, 2.62, 27.19], [1.33, 2.62, 27.19], [0.02, 5.26, 25.9], [0.02, 2.62, 24.79], [2.66, 3.96, 24.79], [2.66, 1.28, 24.79], [0.02, 5.27, 23.35], [2.63, 0.0, 22.24], [3.98, 2.64, 22.52], [1.32, 2.63, 22.51]], "relaxed_positions_A": [[2.64, 5.28, 7.11], [5.28, 2.64, 7.11], [2.64, 2.64, 9.08], [0.0, 5.28, 9.06], [0.0, 2.64, 10.92], [2.65, 0.0, 10.92], [0.0, 0.0, 12.74], [2.64, 2.64, 12.74], [2.64, 0.0, 14.61], [0.0, 2.64, 14.61], [2.64, 2.64, 16.46], [5.28, 5.28, 16.46], [0.0, 2.64, 18.34], [2.63, 5.28, 18.35], [5.26, -0.0, 20.4], [2.64, 2.64, 20.03], [0.04, 5.26, 33.32], [2.68, 5.27, 32.32], [3.99, 2.63, 32.11], [1.36, 2.63, 32.11], [0.03, 5.27, 31.01], [0.03, 2.63, 29.76], [2.67, 3.97, 29.76], [2.67, 1.3, 29.76], [0.03, 5.27, 28.53], [2.67, 5.27, 27.31], [4.0, 2.63, 27.31], [1.35, 2.63, 27.31], [0.02, 5.27, 26.0], [0.03, 2.63, 24.89], [2.67, 3.97, 24.88], [2.67, 1.29, 24.88], [0.04, 5.27, 23.43], [2.63, -0.01, 22.38], [3.97, 2.63, 22.6], [1.31, 2.63, 22.58]], "largest_force_eV_per_A": 0.057}, "run_times": ["structure search with the learned potential PET-MAD and D3 (36 atoms): 110 s on 16 vCPUs (Intel Xeon).", "r²SCAN+rVV10 relaxation of a slab in our DFT code, 7 runs (16 to 36 atoms): 24 to 211 s each on 16 vCPUs (AMD EPYC, Intel Xeon).", "r²SCAN+rVV10 single point of a slab in our DFT code, 7 runs (16 to 36 atoms): 22 to 94 s each on 16 vCPUs (AMD EPYC, Intel Xeon)."]}